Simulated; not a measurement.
{"material": "P6₃/mmc NiSb(10-11) on Pm-3m Ti₃AlC(100)", "family": "joints between two conductors", "design": {"substrate": "Ti3AlC", "film": "NiSb", "fit": 1}, "method": "One abrupt interface between two stoichiometric slabs in vacuum, at 0 K, with the film strained to the substrate. Each crystal was relaxed beforehand in r²SCAN+rVV10 in VASP. The learned potential PET-MAD ranked its faces and endings, and with D3 chose the arrangement, and but for a ferromagnet set the film's thinning and inner displacements and each slab's far face, which DFT holds as they are. r²SCAN+rVV10 in our DFT code (PAW, 480 eV, dipole correction) relaxed up to 6 Å on each side of the interface, and the same atoms of each slab alone, for up to three pairs of endings. The values are those of the pair with the highest work of separation less what its two cuts cost in the potential.", "check_against_measurements": {"summary": "The works were compared with published values for 30 pairs. The 6 pairs of solid elements, whose values rest on estimated surface energies, were 0.27 J/m² off (root mean square), but the 24 of a metal on a carbide, nitride or boride, mostly measured as liquid drops and then raised by 28% (the median by which the solid metals' calculated surface energies exceed their liquids' measured surface tensions), were 1.3 J/m² too high on average, and their differences hardly beat predicting none (1.15 against 1.26 J/m²). The work functions of 41 faces, nearly all of elements, were 0.31 eV off, and 0.11 eV too low on average. Works between other compounds, and the distance, are unchecked. About a fifth of the library was added after this comparison: most of its magnets, ordered alloys and semimetals, every crystal of over 24 atoms, and those with Pr, Nd or a noble gas.", "properties": {"work of separation": {"bar": "missed, with an error in a change of 1.18 J/m², against a bar of 0.45 and 1.44 for predicting no change", "least_change_taken_as_resolved": "1.45 J/m²"}, "contact potential": {"bar": "missed, with an error in a change of 0.41 eV, against a bar of 0.30 and 0.82 for predicting no change", "least_change_taken_as_resolved": "0.45 eV"}}}, "known_limit": "Where a line on other endings gives only their values, their warnings weren't printed. Such an ending may have a field, charge in its bands, next to no gap or rearranged atoms, as about half of those in a test of junctions did.", "warnings": ["Nothing tests whether the two crystals would react, or whether this interface could be grown. Other faces, endings or oxygen contents can give very different values."], "substrate": {"formula": "Ti3AlC", "space_group": "Pm-3m", "lattice_lengths_A": [4.163, 4.163, 4.163], "face": "(100)", "cells_in_the_ending": 1, "outer_planes_before_relaxing": "TiAl, Ti₂C at 2.1 Å", "bare_work_function_eV": 3.79}, "film": {"formula": "NiSb", "space_group": "P6_3/mmc", "lattice_lengths_A": [3.915, 3.915, 5.102], "face": "(10-11)", "cells_in_the_ending": 1, "outer_planes_before_relaxing": "Ni, NiSb at 1.3 Å, Sb at 1.6 Å, Ni at 2.8 Å", "bare_work_function_eV": 4.4}, "fit": "3 cells of NiSb(10-11) on 4 of Ti₃AlC(100), with [01-1-1] along [010], in 69.3 Å² and 120 atoms; the film is strained by +0.3% and −3.9% in the plane and +1.8% along its normal", "values": {"work_of_separation_J_per_m2": 3.38, "shortest_distance_across_A": 2.35, "contact_potential_eV": 0.6}, "standard_errors": {}, "definitions": {"work_of_separation_J_per_m2": "The energy to part the interface into two relaxed slabs, with the film still strained.", "shortest_distance_across_A": "The shortest distance between an atom of the substrate and one of the film.", "contact_potential_eV": "The film's work function less the substrate's, on the bare faces that join."}, "search": ["the learned potential PET-MAD, with D3's dispersion, relaxed 32 placings of 4 pairs of endings, and has a work of separation of 3.54 J/m² for this one", "Ti₃AlC ends, before relaxing and in one cell of its face, in TiAl, Ti₂C at 2.1 Å", "NiSb ends, before relaxing and in one cell of its face, in Ni, NiSb at 1.3 Å, Sb at 1.6 Å, Ni at 2.8 Å"], "other_endings": ["in the same DFT with Ti₃AlC ending in Ti₂C, TiAl at 2.1 Å, which ranks 0.24 J/m² behind: contact potential +0.02 eV and work of separation 3.14 J/m²", "in the same DFT with NiSb ending in NiSb, Sb at 0.5 Å, Ni at 1.6 Å, NiSb at 2.9 Å, which ranks 1.08 J/m² behind: contact potential +0.89 eV and work of separation 2.30 J/m²"], "bonding": "shortest distance across 2.35 Å (Ni–Al, the film's atom first); contacts within 1.17 times their covalent radii and 0.7 Å of both atoms' shortest: Ni–Al 11.5 per nm² at 2.35–2.83 Å, Ni–Ti 15.9 per nm² at 2.35–3.13 Å, Sb–Ti 5.8 per nm² at 2.75–3.12 Å, Sb–Al 2.9 per nm² at 2.81–3.02 Å", "structure": {"cell_A": [[8.326, 0.0, 0.0], [0.0, 8.326, 0.0], [0.0, 0.0, 38.4]], "symbols": "Ti Ti C Ti Al Ti Ti C Ti Al Ti Ti C Ti Al Ti Ti C Ti Al Ti Ti C Ti Al Ti Ti C Ti Al Ti Ti C Ti Al Ti Ti C Ti Al Ti Ti C Ti Al Ti Ti C Ti Al Ti Ti C Ti Al Ti Ti C Ti Al Sb Ni Sb Ni Sb Ni Sb Ni Sb Ni Sb Ni Sb Ni Sb Ni Sb Ni Sb Ni Sb Ni Sb Ni Sb Ni Sb Ni Sb Ni Sb Ni Sb Ni Sb Ni Sb Ni Sb Ni Sb Ni Sb Ni Sb Ni Sb Ni Sb Ni Sb Ni Sb Ni Sb Ni Sb Ni Sb Ni", "substrate_atoms": 60, "positions_from_the_learned_potential_A": [[8.33, 2.08, 7.11], [2.08, 8.32, 7.11], [2.08, 2.08, 6.82], [2.08, 2.08, 9.04], [8.32, 0.0, 9.01], [8.32, 2.08, 11.1], [2.08, 8.32, 11.1], [2.08, 2.08, 11.09], [2.1, 2.03, 13.17], [0.01, 8.32, 13.16], [0.01, 2.06, 15.15], [2.06, 8.32, 15.33], [2.09, 2.08, 15.27], [2.02, 2.25, 17.37], [8.3, 0.02, 17.31], [8.33, 6.24, 7.11], [2.08, 4.16, 7.11], [2.08, 6.24, 6.82], [2.08, 6.24, 9.04], [8.32, 4.16, 9.01], [8.32, 6.24, 11.1], [2.08, 4.16, 11.1], [2.08, 6.24, 11.09], [2.07, 6.3, 13.16], [0.0, 4.18, 13.16], [8.31, 6.29, 15.27], [2.11, 4.16, 15.1], [2.07, 6.24, 15.25], [2.12, 6.02, 17.31], [8.32, 4.16, 16.89], [4.16, 2.08, 7.11], [6.24, 8.32, 7.11], [6.24, 2.08, 6.82], [6.24, 2.08, 9.04], [4.16, 0.0, 9.01], [4.16, 2.08, 11.1], [6.25, 8.32, 11.1], [6.24, 2.08, 11.09], [6.23, 2.04, 13.14], [4.15, 0.0, 13.18], [4.17, 2.08, 15.26], [6.26, 8.32, 15.24], [6.25, 2.08, 15.2], [6.45, 2.19, 17.21], [4.17, 0.03, 17.15], [4.16, 6.24, 7.11], [6.24, 4.16, 7.11], [6.24, 6.24, 6.82], [6.24, 6.24, 9.04], [4.16, 4.16, 9.01], [4.16, 6.24, 11.1], [6.25, 4.16, 11.1], [6.24, 6.24, 11.09], [6.25, 6.28, 13.15], [4.16, 4.16, 13.14], [4.15, 6.24, 15.19], [6.22, 4.16, 15.11], [6.23, 6.24, 15.24], [6.06, 6.2, 17.29], [4.15, 4.14, 17.11], [2.7, 7.58, 31.58], [5.73, 4.55, 31.1], [3.25, 4.25, 31.11], [1.68, 5.82, 29.86], [5.64, 4.64, 28.63], [3.12, 4.39, 28.44], [3.34, 6.94, 28.23], [4.55, 2.96, 26.99], [2.96, 4.54, 25.81], [3.21, 7.07, 25.57], [6.22, 4.05, 25.34], [4.65, 5.63, 24.14], [3.09, 7.19, 22.97], [6.1, 4.17, 22.68], [3.59, 3.95, 22.42], [2.03, 5.51, 21.29], [5.97, 4.23, 19.76], [3.4, 4.09, 19.56], [3.79, 6.61, 19.59], [4.37, 2.11, 18.31], [5.48, 2.03, 31.58], [0.18, 7.33, 31.1], [6.03, 7.03, 31.11], [4.45, 0.27, 29.86], [0.09, 7.42, 28.63], [5.89, 7.17, 28.44], [6.12, 1.39, 28.23], [7.32, 5.73, 26.99], [5.74, 7.31, 25.81], [5.98, 1.52, 25.57], [0.67, 6.83, 25.34], [7.43, 0.08, 24.14], [5.84, 1.66, 22.93], [0.58, 6.99, 22.76], [6.35, 6.68, 22.51], [4.73, 8.26, 21.35], [0.47, 7.28, 20.25], [6.3, 6.75, 19.91], [6.31, 0.93, 19.65], [8.17, 6.02, 18.3], [8.25, 4.8, 31.58], [2.95, 1.78, 31.1], [0.48, 1.48, 31.11], [7.23, 3.05, 29.86], [2.86, 1.87, 28.63], [0.34, 1.62, 28.44], [0.57, 4.16, 28.23], [1.77, 0.18, 26.99], [0.19, 1.76, 25.81], [0.43, 4.3, 25.57], [3.45, 1.28, 25.34], [1.88, 2.85, 24.14], [0.3, 4.44, 22.93], [3.27, 1.41, 22.74], [0.71, 1.24, 22.51], [7.51, 2.77, 21.19], [2.98, 1.55, 20.24], [0.47, 1.41, 19.52], [0.88, 3.95, 19.53], [2.13, 8.25, 18.44]], "relaxed_positions_A": [[8.33, 2.08, 7.11], [2.08, 8.32, 7.11], [2.08, 2.08, 6.82], [2.08, 2.08, 9.04], [8.32, 0.0, 9.01], [8.32, 2.08, 11.1], [2.08, 8.32, 11.1], [2.08, 2.08, 11.09], [2.1, 2.02, 13.2], [0.01, 8.32, 13.17], [0.02, 2.05, 15.22], [2.07, 8.32, 15.39], [2.1, 2.07, 15.32], [1.99, 2.25, 17.43], [8.3, 0.04, 17.33], [8.33, 6.24, 7.11], [2.08, 4.16, 7.11], [2.08, 6.24, 6.82], [2.08, 6.24, 9.04], [8.32, 4.16, 9.01], [8.32, 6.24, 11.1], [2.08, 4.16, 11.1], [2.08, 6.24, 11.09], [2.08, 6.3, 13.18], [0.0, 4.17, 13.17], [8.32, 6.3, 15.3], [2.11, 4.15, 15.15], [2.08, 6.25, 15.28], [2.17, 6.01, 17.34], [8.33, 4.18, 16.94], [4.16, 2.08, 7.11], [6.24, 8.32, 7.11], [6.24, 2.08, 6.82], [6.24, 2.08, 9.04], [4.16, 0.0, 9.01], [4.16, 2.08, 11.1], [6.25, 8.32, 11.1], [6.24, 2.08, 11.09], [6.23, 2.02, 13.17], [4.16, -0.0, 13.19], [4.18, 2.06, 15.32], [6.27, 8.32, 15.33], [6.25, 2.07, 15.25], [6.45, 2.24, 17.29], [4.18, -0.0, 17.22], [4.16, 6.24, 7.11], [6.24, 4.16, 7.11], [6.24, 6.24, 6.82], [6.24, 6.24, 9.04], [4.16, 4.16, 9.01], [4.16, 6.24, 11.1], [6.25, 4.16, 11.1], [6.24, 6.24, 11.09], [6.24, 6.3, 13.18], [4.16, 4.15, 13.15], [4.16, 6.24, 15.25], [6.22, 4.16, 15.15], [6.24, 6.24, 15.28], [6.11, 6.14, 17.36], [4.15, 4.13, 17.15], [2.67, 7.59, 31.69], [5.69, 4.57, 31.21], [3.22, 4.27, 31.22], [1.65, 5.84, 29.97], [5.61, 4.66, 28.74], [3.08, 4.41, 28.55], [3.31, 6.95, 28.34], [4.51, 2.97, 27.1], [2.93, 4.56, 25.92], [3.17, 7.09, 25.68], [6.19, 4.07, 25.45], [4.62, 5.65, 24.25], [3.07, 7.2, 23.06], [6.07, 4.17, 22.83], [3.55, 3.95, 22.52], [2.01, 5.52, 21.37], [5.93, 4.23, 19.81], [3.38, 4.08, 19.69], [3.76, 6.61, 19.67], [4.34, 2.12, 18.35], [5.44, 2.04, 31.69], [0.14, 7.34, 31.21], [6.0, 7.04, 31.22], [4.42, 0.29, 29.97], [0.06, 7.43, 28.74], [5.86, 7.18, 28.55], [6.08, 1.4, 28.34], [7.29, 5.75, 27.1], [5.71, 7.33, 25.92], [5.95, 1.54, 25.68], [0.64, 6.85, 25.45], [7.39, 0.09, 24.25], [5.81, 1.66, 23.01], [0.56, 7.01, 22.85], [6.32, 6.69, 22.6], [4.71, 8.27, 21.41], [0.44, 7.27, 20.34], [6.28, 6.76, 19.97], [6.29, 0.96, 19.72], [8.25, 6.08, 18.33], [8.22, 4.82, 31.69], [2.92, 1.79, 31.21], [0.45, 1.49, 31.22], [7.2, 3.07, 29.97], [2.83, 1.88, 28.74], [0.31, 1.63, 28.55], [0.53, 4.18, 28.34], [1.74, 0.2, 27.1], [0.16, 1.78, 25.92], [0.4, 4.31, 25.68], [3.42, 1.3, 25.45], [1.84, 2.87, 24.25], [0.28, 4.45, 23.01], [3.24, 1.42, 22.82], [0.67, 1.27, 22.6], [7.45, 2.82, 21.26], [3.0, 1.53, 20.29], [0.5, 1.41, 19.75], [0.86, 3.96, 19.61], [2.09, 8.23, 18.52]], "largest_force_eV_per_A": 0.049}, "run_times": ["structure search with the learned potential PET-MAD and D3 (120 atoms): 282 s on 16 vCPUs (Intel Xeon).", "r²SCAN+rVV10 relaxation of a slab in our DFT code, 7 runs (60 to 120 atoms): 45 to 427 s each on 16 vCPUs (AMD EPYC, Intel Xeon).", "r²SCAN+rVV10 single point of a slab in our DFT code, 7 runs (60 to 120 atoms): 56 to 370 s each on 16 vCPUs (AMD EPYC, Intel Xeon)."]}